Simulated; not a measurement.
{"formula": "Ca8Zn2In", "space_group": "Imm2", "property": "orbital make-up of the electronic states", "method": {"name": "r²SCAN, with Löwdin's projections of the states", "program": "our DFT code", "known_error": "In our tests on 61 crystals, our DFT code and VASP agreed within 0.05 eV on a centre and 1 point on a share nine times in ten, but another choice of orbitals often changes a share by 10 to 60% of itself, and typically moves a centre by 0.1 eV, or by 0.3 for an early metal's d and 0.7 for a metal's p."}, "notes": ["Our DFT code projects the states on free atoms' orbitals, made orthogonal by Löwdin's method, and our own script averages over energy, so counts and shares are approximate.", "A shell's centre is the mean energy of the middle 80% of its filled states, over all its element's atoms, and its marks are the means around their 10% and 90% points. Its count includes its share of the bonds, so a formally empty shell has one too.", "In our tests against measurement (in arXiv:1505.05245 and arXiv:2007.11150), r²SCAN put the d states of Zn and Cd 1.6 to 3.2 eV too high.", "Energies are from the Fermi level, and states are counted down to −17 eV. A shell may have gaps between its marks, so its centre is a mean and needn't be a level. Weight in a distant band can pull a mark far out, and the centre too.", "Densities of states are of both spins, and are converged to about 5%, except beside narrow peaks and in dips. Those at the Fermi level are averaged over about 0.1 eV, so beside a steep edge they take in its tail.", "The rest of the states lies in shells that aren't named, such as most elements' outer s, or in no orbital, as between the atoms. Most metals' empty p shells aren't projected on, so their neighbours' counts and shares take in part of that weight.", "The empty d shell of Ca is projected on for the shares, and not for the counts.", "The d shell of Ca is wide enough to take in part of the neighbours' states, so its weight at the Fermi level can be too high.", "These states are calculated without spin–orbit coupling, which would split In 5p."], "caution": "The crystal's structure or ground state is in some doubt; see the notes after the results.", "values": {"filled_shells": {"Zn 3d": {"electrons_per_atom": 10.0, "centre_eV": -6.91, "lower_mark_eV": -7.0, "upper_mark_eV": -6.9}, "In 5s": {"electrons_per_atom": 1.7, "centre_eV": -5.2, "lower_mark_eV": -5.8, "upper_mark_eV": -2.3}, "In 5p": {"electrons_per_atom": 4.0, "centre_eV": -1.18, "lower_mark_eV": -2.3, "upper_mark_eV": -0.3}}, "states_at_the_fermi_level_per_eV_per_atom": 0.63, "mean_states_per_eV_per_atom_in_ranges_from_the_fermi_level": {"−1.5 to 0 eV": 0.68, "−0.3 to 0 eV": 0.98, "0 to 0.3 eV": 0.54, "0 to 1.5 eV": 0.79}, "shares_at_the_fermi_level_percent": {"Ca 3d": 61, "In 5p": 8, "the rest": 31}, "states_at_the_fermi_level_per_eV_per_atom_of_its_element": {"Ca 3d": 0.53, "Zn 3d": 0.003, "In 5s": 0.006, "In 5p": 0.52}}, "structure": {"cell": {"a": 5.441, "b": 17.624, "c": 7.434}, "sites": [["Ca", "2a", 0, 0, 0], ["Ca", "2b", 0, 0.5, 0.2013], ["Ca", "4d", 0, 0.1586, 0.6289], ["Ca", "4d", 0, 0.2111, 0.0944], ["Ca", "4d", 0, 0.3975, 0.7796], ["Zn", "4d", 0, 0.3379, 0.3864], ["In", "2a", 0, 0, 0.4236]], "relaxed_in": "r²SCAN", "starting_structure": "a calculated one from the Alexandria database"}, "ground_state": {"method": "r²SCAN", "program": "our DFT code", "energy_above_hull_meV_per_atom": 31, "magnetic_order": "ferromagnetic", "kind_of_order_is_decided_in_this_method": false}, "notes_on_the_results": {"notes": ["Within 1.5 eV of the Fermi level the density of states, per eV and atom and averaged over about 0.1 eV, is highest (1.31) at +1.25 eV. Within 1.5 eV of the Fermi level it is lowest (0.34) at the lower end of that range.", "The remaining notes are on the crystal's structure and ground state.", "DFT often gives a metal weak moments that the real one lacks, so this one's may not be real."]}, "run_times": {"this_property": ["Our DFT code, r²SCAN single point with density of states, 8 runs (11 atoms, 13×13×13 k-mesh for the density of states, spin-polarised): from 6.1 min (7×7×7 k-mesh) to 13 min (11×11×11 k-mesh) on 16 vCPUs (AMD EPYC), summing to 71 min.", "Of these, the runs added for the analysis of the shells (methods run: r²SCAN) used 9.5 vCPU-hours.", "Of these, the runs added for the analysis of the Fermi level (methods run: r²SCAN) used 9.5 vCPU-hours.", "A calculation may also rest on runs that weren't added for it."]}}